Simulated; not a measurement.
{"film": "amorphous In–Ga–Zn oxide (In:Ga:Zn = 1:1:4)", "defect": "an oxygen vacancy", "method": "Plane-wave PAW DFT in VASP 6.6.1, with the potentials In_d, Ga_d_GW, Zn, O and H, at 450 eV, in a periodic amorphous cell of about 72 metal atoms, made self-consistent at the one k-point (¼, ¼, ¼). Each run begins with a rough one in PBEsol, which in a charged cell gives a BRMIX warning, as it starts from neutral atoms. Every run is a single point at a structure that r²SCAN relaxed in our DFT code, in a cell that a learned potential had quenched. A defect's structure is a minimum from a search about one site. It needn't be the lowest there, nor its charge the stable one. The cell has one defect for about 100 O, and a uniform background cancels any charge. Its O are matched to the perfect film's by the least movement, which also names any vacant site, and a distance from the defect is from the nearest of that site and its H. r²SCAN and LAK are meta-GGAs, and HSE06 is a screened hybrid. A hyperfine coupling, as ESR or ENDOR sees it, is between the cell's one unpaired electron and a nucleus, with the atoms at rest, scalar relativity and no spin–orbit coupling. It has an isotropic (Fermi contact) part and a dipolar one, and its principal values include both. The core's polarisation is included for O, and left out for the metals. The nuclear g-factors are 5.586 for ¹H, −0.758 for ¹⁷O, 1.231 for ¹¹⁵In, 1.344 for ⁶⁹Ga and 0.350 for ⁶⁷Zn, from PySCF's table. An atom's spin is that within its own sphere, so the atoms' spins add up to less than one, and H's small sphere holds only about 37% of a neutral H atom's. The spread is the share of the atoms over which the spin lies, by the participation ratio of their spins' sizes. The pattern's standard deviation is that in field of all the ESR lines together, resolved splittings included, from the couplings of all the cell's In, Ga and H, taken as those isotopes, over all directions, at a g of 2 and in a much greater field. It isn't one line's width, and where one nucleus gives most of it, ESR may see separate lines. In, Ga and Zn count as bonded to O within 2.65, 2.35 and 2.5 Å, and to H within 2.45, 2.2 and 2.25, and H to O within 1.3.", "film's_making": "The film is modelled by 6 cubic, periodic and stoichiometric cells of 156 atoms, with no surface and no hydrogen of their own. A learned potential cooled each from a melt, at 10 K/ps from 1,900 to 700 K, at no pressure. 2 more of this film's cells were dropped for beginning to crystallise. r²SCAN relaxed the cells to zero pressure, though a cube keeps a shear stress of about 1 GPa, and aged them: it put a vacancy (neutral, and +2) or a proton at each O, or a hydride beside each metal atom, relaxed, undid that and relaxed again, and kept any form that was over 0.04 eV lower with no O–O or metal–metal bond. A wider search can still find lower ones. A sputtered or ALD film isn't made so, and its structure may differ.", "known_errors": "Such a form is almost never the stable one, and many sites have none. Of about 2,100, 99% lay over the mean of the two neighbouring charges in HSE06, and a neutral H atom by 1.7 to 3.2 eV. In eight small radicals in r²SCAN, each element's largest principal values were on average within 3% of those of PySCF with all electrons. In another, whose spin lies in a p orbital of O, r²SCAN's isotropic part there was 50% too large, and HSE06's 4%. At a Zn with spin in its d shell, the core's term that is left out can exceed the isotropic coupling. In six defects' cells in r²SCAN, four k-points moved the largest isotropic coupling by at most 3%, though in three the gap closed, so a larger cell, which wasn't tried, might not hold the electron so. LAK's and HSE06's values are at r²SCAN's structure, and would differ at their own. No second code has repeated a film.", "lab_check": "Against the largest principal values at ten nuclei, of interstitial Zn in ZnSe, H in CaF₂, muonium in MgO and the radicals ZnH, GaO and InO, HSE06's median miss was 5%, with eight within 30%, which passes our bars of 15% and three quarters. r²SCAN's was 5%, and LAK's 6%. But the only Ga and In among them, in GaO and InO, were 46 and 68% too small in HSE06, 30 and 44% in r²SCAN, and 10 and 12% in LAK. We found no measured coupling of a vacancy, or in a film.", "series": "Hyperfine couplings: oxygen vacancies in amorphous In–Ga–Zn oxide (In:Ga:Zn = 1:1:4)", "cell": {"name": "cell 3, site 145", "atoms_with_no_defect": "In12 Ga12 Zn48 O84", "side_Å": 12.46, "film's_density_g/cm³": 5.7}, "charge": "+1", "metals_about_the_vacant_site_in_the_perfect_film": "GaZn2", "atoms_within_4_Å_of_the_defect_or_described_below,_by_their_numbers_in_this_cell,_xyz_in_Å": "the vacant site: 0.00 0.00 0.00; Ga 12: -1.65 -0.19 -0.10; Zn 68: 0.69 0.82 -1.55; Zn 27: 0.83 1.29 2.35; O 86: -2.44 1.43 -0.45; O 77: -2.26 -0.98 1.49; O 116: -2.23 -1.32 -1.42; O 112: -1.01 1.97 2.12; O 153: 1.76 -2.32 1.27; O 73: 2.22 1.93 -1.33; O 141: 1.79 -0.45 -2.65; Ga 18: -1.70 2.80 0.60; Zn 48: -1.63 0.22 2.97; Zn 63: -1.62 -0.35 -2.98; O 106: -0.37 1.14 -3.19; O 89: 2.18 2.16 1.50; O 92: 0.35 -0.24 3.39; Zn 49: -1.24 -3.02 -1.16; Zn 46: 1.93 -1.47 2.97; O 117: -0.49 3.80 -0.32; Zn 58: 3.38 -1.89 0.33; O 134: -1.26 -3.66 0.58; Zn 55: -4.23 -1.32 1.23", "electrons": "one more than O²⁻, OH⁻, H⁻ and H₂ need", "spin's_spread": {"r²SCAN": 0.05, "LAK": 0.051, "HSE06": 0.042}, "atom_with_the_most_spin_in_its_sphere": {"r²SCAN": "Ga 12", "LAK": "Ga 12", "HSE06": "Ga 12"}, "nuclei,_which_are_any_H_and_the_atoms_with_the_most_spin_or_contact_density": [{"nucleus": "⁶⁹Ga of atom 12", "neighbours": "O at 1.83, 1.83 and 1.87 Å; nearest metal Zn at 2.88 Å", "from_the_defect_Å": 1.66, "in_the_perfect_film": "O at 1.82, 1.84, 1.84 and 1.86 Å; nearest metal Zn at 2.93 Å", "moved_from_there_Å": 0.16, "spin_in_s,_p_and_d": {"r²SCAN": "0.066 0.093 0.010", "LAK": "0.067 0.090 0.009", "HSE06": "0.070 0.097 0.012"}, "isotropic_coupling_MHz": {"r²SCAN": 1257, "LAK": 1279, "HSE06": 1305}, "principal_values_MHz": {"r²SCAN": [1193, 1195, 1384], "LAK": [1211, 1214, 1412], "HSE06": [1237, 1239, 1437]}}, {"nucleus": "¹⁷O of atom 86", "neighbours_(and_how_many_O_each_metal_has)": "Ga at 1.83 Å (3 O), Ga at 1.88 Å (4 O), Zn at 2.09 Å (4 O)", "from_the_defect_Å": 2.86, "in_the_perfect_film": "Ga at 1.84 Å (4 O), Ga at 1.87 Å (4 O), Zn at 2.04 Å (4 O)", "moved_from_there_Å": 0.12, "spin_in_s,_p_and_d": {"r²SCAN": "0.004 0.085 0.000", "LAK": "0.005 0.086 0.000", "HSE06": "0.005 0.084 0.000"}, "isotropic_coupling_MHz": {"r²SCAN": -36.7, "LAK": -40.4, "HSE06": -36.3}, "principal_values_MHz": {"r²SCAN": [-19.3, -19.9, -70.8], "LAK": [-24.1, -24.5, -72.7], "HSE06": [-18.9, -19.6, -70.6]}}, {"nucleus": "⁶⁷Zn of atom 68", "neighbours": "O at 1.91, 1.98 and 2.01 Å; nearest metal Zn at 2.84 Å", "from_the_defect_Å": 1.88, "in_the_perfect_film": "O at 1.90, 1.93, 2.01 and 2.03 Å; nearest metal Zn at 2.84 Å", "moved_from_there_Å": 0.11, "spin_in_s,_p_and_d": {"r²SCAN": "0.035 0.043 0.006", "LAK": "0.034 0.044 0.007", "HSE06": "0.037 0.044 0.005"}, "isotropic_coupling_MHz": {"r²SCAN": 154, "LAK": 145, "HSE06": 157}, "principal_values_MHz": {"r²SCAN": [144, 147, 170], "LAK": [135, 137, 163], "HSE06": [148, 150, 173]}}, {"nucleus": "¹⁷O of atom 116", "neighbours_(and_how_many_O_each_metal_has)": "Ga at 1.83 Å (3 O), Zn at 1.94 Å (4 O), Zn at 1.99 Å (4 O), In at 2.53 Å (5 O)", "from_the_defect_Å": 2.96, "in_the_perfect_film": "Ga at 1.84 Å (4 O), Zn at 1.94 Å (4 O), Zn at 2.00 Å (4 O), In at 2.41 Å (5 O)", "moved_from_there_Å": 0.07, "spin_in_s,_p_and_d": {"r²SCAN": "0.003 0.059 0.000", "LAK": "0.003 0.061 0.000", "HSE06": "0.004 0.058 0.000"}, "isotropic_coupling_MHz": {"r²SCAN": -26.8, "LAK": -29.5, "HSE06": -27.5}, "principal_values_MHz": {"r²SCAN": [-14.8, -15.0, -50.6], "LAK": [-18.0, -18.0, -52.6], "HSE06": [-15.1, -15.5, -51.9]}}, {"nucleus": "⁶⁷Zn of atom 63", "neighbours": "O at 1.94, 1.96, 1.96 and 2.03 Å; nearest metal Zn at 2.64 Å", "from_the_defect_Å": 3.41, "in_the_perfect_film": "O at 1.94, 1.95, 1.97 and 2.03 Å; nearest metal Zn at 2.64 Å", "moved_from_there_Å": 0.05, "spin_in_s,_p_and_d": {"r²SCAN": "-0.002 -0.002 0.001", "LAK": "-0.002 -0.002 0.000", "HSE06": "-0.002 -0.002 0.001"}, "isotropic_coupling_MHz": {"r²SCAN": -9.3, "LAK": -9.4, "HSE06": -8.2}, "principal_values_MHz": {"r²SCAN": [-9.2, -9.3, -9.5], "LAK": [-9.3, -9.4, -9.6], "HSE06": [-8.1, -8.2, -8.4]}}, {"nucleus": "⁶⁷Zn of atom 55", "neighbours": "O at 1.97, 1.99, 2.00 and 2.02 Å; nearest metal Zn at 2.80 Å", "from_the_defect_Å": 4.6, "in_the_perfect_film": "O at 1.96, 1.98, 1.98 and 1.99 Å; nearest metal Zn at 2.76 Å", "moved_from_there_Å": 0.09, "spin_in_s,_p_and_d": {"r²SCAN": "0.001 0.001 0.001", "LAK": "0.001 0.001 0.001", "HSE06": "0.001 0.001 0.000"}, "isotropic_coupling_MHz": {"r²SCAN": 5.5, "LAK": 4.8, "HSE06": 5.2}, "principal_values_MHz": {"r²SCAN": [5.0, 5.2, 6.1], "LAK": [4.3, 4.5, 5.5], "HSE06": [4.8, 4.9, 5.8]}}], "ESR_pattern's_standard_deviation_mT": {"whole": {"r²SCAN": 50.4, "LAK": 51.2, "HSE06": 52.3}, "without_the_nucleus_that_adds_most": {"r²SCAN": 1.3, "LAK": 1.1, "HSE06": 1.2}}, "run_times": ["r²SCAN single point with spin, and hyperfine couplings, in VASP (155 atoms): 1,389 s on 16 vCPUs (AMD EPYC).", "LAK single point with spin, and hyperfine couplings, in VASP (155 atoms): 2,165 s on 16 vCPUs (AMD EPYC).", "HSE06 single point with spin, and hyperfine couplings, in VASP (155 atoms): 2,894 s on 32 vCPUs (Intel Xeon)."]}